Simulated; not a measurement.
{"formula": "NiPtSb", "space_group": "P2_1/m", "property": "Bader charges", "method": {"name": "r²SCAN, with Bader's analysis of the density", "program": "our DFT code", "known_error": "In our tests on over 100 crystals, our DFT code's and VASP's mean charges of an element differed by 0.01 e in the median, and by about 0.3 e at most, in perchlorates, where our DFT code's match a calculation with all the electrons."}, "notes": ["A Bader charge is not an oxidation state: in a salt it's usually smaller, and in an alloy it also counts how the atoms share the space.", "Our own script averages the atoms' charges, and gives any maximum of the density on a bond between two like atoms of a non-metal or metalloid to those atoms.", "Electrons between the atoms, as in an electride, count as an atom's unless the density has a maximum there.", "The values leave out spin–orbit coupling."], "values": {"mean_charges_e": {"Ni": 0.01, "Pt": -0.62, "Sb": 0.62}, "mean_basin_volumes_Å3": {"Ni": 11.4, "Pt": 19.4, "Sb": 16.9}}, "structure": {"cell": {"a": 4.138, "b": 3.829, "c": 6.157, "beta": 102.24}, "sites": [["Ni", "2e", 0.2452, 0.25, 0.4926], ["Pt", "2e", 0.815, 0.25, 0.8407], ["Sb", "2e", 0.678, 0.25, 0.2376]], "relaxed_in": "r²SCAN", "starting_structure": "a calculated one from the Alexandria database"}, "ground_state": {"method": "r²SCAN", "program": "our DFT code", "energy_above_hull_meV_per_atom": 83, "magnetic_order": "none"}, "run_times": {"this_property": ["Our DFT code, r²SCAN single point with Bader charges (6 atoms, 910 k-points): 39 s on 4 vCPUs (AMD EPYC)."]}}